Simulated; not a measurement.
{"formula": "InPaV2O8", "space_group": "I-4", "property": "Bader charges", "method": {"name": "r²SCAN, with Bader's analysis of the density", "program": "our DFT code", "known_error": "In our tests on over 100 crystals, our DFT code's and VASP's mean charges of an element differed by 0.01 e in the median, and by about 0.3 e at most, in perchlorates, where our DFT code's match a calculation with all the electrons."}, "notes": ["A Bader charge is not an oxidation state: in a salt it's usually smaller, and in an alloy it also counts how the atoms share the space.", "Our own script averages the atoms' charges, and gives any maximum of the density on a bond between two like atoms of a non-metal or metalloid to those atoms.", "The values leave out spin–orbit coupling.", "The remaining notes are on the crystal's structure and ground state.", "Few compounds of Pa have been made, so a missing competing phase is likelier than usual.", "r²SCAN can choose the wrong magnetic order, or give one to a crystal that really has none."], "caution": "The crystal's structure or ground state is in some doubt; see the notes after the results.", "structure": {"cell": {"a": 5.03, "c": 10.928}, "sites": [["In", "2a", 0, 0, 0], ["Pa", "2c", 0, 0.5, 0.25], ["V", "2b", 0, 0, 0.5], ["V", "2d", 0, 0.5, 0.75], ["O", "8g", 0.1713, 0.2387, 0.83], ["O", "8g", 0.1746, 0.7408, 0.4185]], "relaxed_in": "r²SCAN", "starting_structure": "a calculated one from the Alexandria database"}, "values": {"mean_charges_e": {"In": 2.06, "Pa": 3.04, "V": 2.15, "O": -1.18}, "mean_basin_volumes_Å3": {"In": 11.2, "Pa": 14.6, "V": 7.7, "O": 12.1}}, "ground_state": {"method": "r²SCAN", "program": "our DFT code", "energy_above_hull_meV_per_atom": 66, "magnetic_order": "ferromagnetic"}, "notes_on_the_results": {"notes": ["The remaining notes are on the crystal's structure and ground state.", "Without a U, the gap in r²SCAN of a compound with moments on an open d shell can be several times too narrow."]}, "run_times": {"this_property": ["Our DFT code, r²SCAN single point with Bader charges (12 atoms, 432 k-points, spin-polarised): 12 s on 16 vCPUs (AMD EPYC)."]}}